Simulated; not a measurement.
{"formula": "TmFeO3", "space_group": "Pnma", "property": "magnetic ordering temperature, exchange couplings and magnons", "method": {"name": "r²SCAN linear response, with a classical Monte Carlo", "program": "Our DFT code and UppASD 6.0.2", "known_error": "On insulators it came within a fifth of the measured ordering temperature for 10 of 16 in our first test, but within a quarter for only 3 of 11 in a second, where it gave 0.5 to 5 times the measured one."}, "notes": ["The spins are turned slightly, with all the electrons free to relax, and the energy is mapped on E = −Σ J e·e over pairs of unit vectors, so a positive J favours parallel spins.", "The magnons are from linear spin-wave theory without anisotropy.", "The response is on a k-mesh of 96 points, with 212 empty bands and a smearing of 0.05 eV.", "The response leaves out the U with which the crystal was relaxed.", "The Curie–Weiss temperature is much rougher than an ordering temperature, and can have the wrong sign where couplings compete.", "A coupling's neighbours are the number of such pairs that an atom of its first site has, on average.", "With the same couplings, quantum spins S would have mean-field and Curie–Weiss temperatures (S + 1)/S times as large as these classical ones.", "For Cr, Mn, Fe and Ni, r²SCAN's couplings are about 1.1 to 1.7 times too strong (judging by Alaei et al., arXiv:2504.15764). Classical spins order too low, which partly hides that in the temperature.", "The remaining notes are on the crystal's structure and ground state.", "Tm is calculated as trivalent, with its 4f electrons held in the core, so their moment and levels are left out. Its PAW file is pslibrary's, regenerated with an added f projector that was set by agreement with VASP.", "Tm's empty 4f level may really lie below the conduction band, and narrow the gap.", "In our tests on oxides, the gap in r²SCAN with a U missed measured ones by 0.5 eV on average, and was about as often too wide as too narrow.", "r²SCAN+U can choose the wrong magnetic order, or give one to a crystal that really has none."], "values": {"neel_temperature_without_4f_moments_K": 608, "mean_field_temperature_without_4f_moments_K": 830, "curie_weiss_temperature_without_4f_moments_K": -778, "model_keeps_the_order": true, "magnon_bandwidth_meV": 95, "fastest_magnon_speed_km_per_s": 33, "mean_spins_with_what_they_induce_μB": {"Fe": 4.73}, "chief_couplings": [{"pair": "Fe–Fe", "distance_Å": 3.79, "neighbours": 2, "spins": "opposed", "J_meV": -30.1}, {"pair": "Fe–Fe", "distance_Å": 3.81, "neighbours": 4, "spins": "opposed", "J_meV": -36.3}, {"pair": "Fe–Fe", "distance_Å": 7.62, "neighbours": 4, "spins": "parallel", "J_meV": 1.3}]}, "structure": {"cell": {"a": 5.558, "b": 7.574, "c": 5.207}, "sites": [["Tm", "4c", 0.0724, 0.25, 0.4781], ["Fe", "4a", 0, 0, 0], ["O", "4c", 0.4532, 0.25, 0.6227], ["O", "8d", 0.1934, 0.5626, 0.6898]], "relaxed_in": "r²SCAN+U (U = 2.5 eV on Fe)", "starting_structure": "a measured one from the Crystallography Open Database"}, "measured": ["The measured magnetic order of its Fe atoms is antiferromagnetic, in a slightly canted G-type pattern, at 20 K, by neutron diffraction, on a single crystal (Tkachenko et al., arXiv:2502.17291, 2025).", "The measured Néel temperature of its Fe atoms is 635 K (quoted by Tkachenko et al., arXiv:2502.17291, 2025).", "The measured top of the magnon band is about 60 meV, at 7 K, by inelastic neutron scattering, on a single crystal (Skorobogatov et al., Physical Review B, 2020). The calculation holds the 4f electrons of Tm in the core, and so leaves out their moments.", "A real order can be non-collinear, or repeat over a longer distance than any of the few arrangements that are calculated.", "A measured magnon band includes the anisotropy, and may be that of a non-collinear order."], "ground_state": {"method": "r²SCAN+U", "program": "our DFT code", "energy_above_hull_meV_per_atom": 0, "magnetic_order_without_4f_moments": "antiferromagnetic"}, "notes_on_the_results": {"notes": ["In this calculation it is an insulator. The 4f spins of Tm are left out, since those electrons are held in the core. So these results are for the other spins alone. In the real crystal the 4f spins couple to those, which can change the order, its temperature and its magnons, most where the other spins' own couplings are weak.", "All of one atom's couplings add up to: Fe +215 meV. In such a sum each counts as positive where it favours this order. The model fades them out between 7 and 14 Å, and each sum is of the faded ones, though the chief couplings are given whole. In the model, parallel spins lie 208 meV per spin above this order, with the structure held.", "In the model this order is stable against every small turn, so no spiral, canting or other order lies lower."]}, "run_times": {"this_property": ["Our DFT code, r²SCAN single point (20 atoms, 72 k-points, spin-polarised, light settings): 8 s on 16 vCPUs (AMD EPYC).", "Our DFT code, r²SCAN single point with exchange couplings (20 atoms, 96 k-points, spin-polarised): 6.3 min on 16 vCPUs (AMD EPYC).", "UppASD, classical Heisenberg Monte Carlo temperature scan with the model's ground state and spin waves (4 spins and 412 couplings per cell, supercells of some thousands of spins): 37 s on 16 vCPUs (Intel Xeon).", "Together these used 1.9 vCPU-hours."]}}